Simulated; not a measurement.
{"formula": "Ba2CdReO6", "space_group": "Fm-3m", "property": "Bader charges", "method": {"name": "r²SCAN, with Bader's analysis of the density", "program": "our DFT code", "known_error": "In our tests on over 100 crystals, our DFT code's and VASP's mean charges of an element differed by 0.01 e in the median, and by about 0.3 e at most, in perchlorates, where our DFT code's match a calculation with all the electrons."}, "notes": ["A Bader charge is not an oxidation state: in a salt it's usually smaller, and in an alloy it also counts how the atoms share the space.", "Our own script averages the atoms' charges, and gives any maximum of the density on a bond between two like atoms of a non-metal or metalloid to those atoms.", "The values leave out spin–orbit coupling.", "The remaining notes are on the crystal's structure and ground state.", "The magnetic orders were compared without spin–orbit coupling, which is strong on Re, and can change which is lowest.", "r²SCAN can choose the wrong magnetic order, or give one to a crystal that really has none."], "caution": "The crystal's structure or ground state is in some doubt; see the notes after the results.", "values": {"mean_charges_e": {"Ba": 1.61, "Cd": 1.36, "Re": 2.83, "O": -1.24}, "mean_basin_volumes_Å3": {"Ba": 22.6, "Cd": 13.0, "Re": 9.1, "O": 13.0}}, "structure": {"cell": {"a": 8.34}, "sites": [["Ba", "8c", 0.25, 0.25, 0.25], ["Cd", "4a", 0, 0, 0], ["Re", "4b", 0.5, 0.5, 0.5], ["O", "24e", 0.2703, 0, 0]], "relaxed_in": "r²SCAN", "starting_structure": "a calculated one from the Materials Project"}, "ground_state": {"method": "r²SCAN", "program": "our DFT code", "energy_above_hull_meV_per_atom": 0, "magnetic_order": "ferromagnetic"}, "notes_on_the_results": {"notes": ["The remaining notes are on the crystal's structure and ground state.", "A distortion to a lower symmetry strains the crystal by up to 0.4% and shifts atoms by up to 0.02 Å, which is averaged out in the structure that is given.", "Without a U, the gap in r²SCAN of a compound with moments on an open d shell can be several times too narrow."]}, "run_times": {"this_property": ["Our DFT code, r²SCAN single point with Bader charges (10 atoms, 7×7×7 k-mesh, spin-polarised): 37 s on 4 vCPUs (AMD EPYC)."]}}